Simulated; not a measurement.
{"formula": "ErFe4Al9Si6", "space_group": "P4_2/nmc", "property": "relaxed structure and formation energy", "method": {"name": "r²SCAN", "program": "our DFT code", "known_error": "On compounds of trivalent lanthanides with 4f in the core in our tests, it missed measured volumes by 1.5% and five formation enthalpies by 0.1 eV per atom on average. Its competing phases and elements may have used any of our builds. Put on one zero, their energies agreed within 0.13 meV per atom in nine of ten, but about one magnetic run in fifty ended in another state."}, "notes": ["A learned potential took the relaxation's first steps, and DFT finished it. No distortion of lower symmetry was looked for, except any that an order of spins or orbitals brings, so the crystal may be unstable against one.", "The hull is built from a list of measured and predicted phases of these elements, in the same method. Most of those were relaxed by a learned potential and then loosely by DFT, which in a few left the potential's cell as it was.", "A label such as Fe1 counts that element's sites, in the structure's order.", "Our list of phases has no other structure of this formula, so none was compared.", "Er is calculated as trivalent, with its 4f electrons held in the core, so their moment and levels are left out. Its PAW file is pslibrary's, regenerated with an added f projector that was set by agreement with VASP.", "Holding 4f in the core leaves false steps in formation energy from one lanthanide to the next. The energy above the hull mostly cancels these steps. r²SCAN puts the magnetic metals Cr, Fe and Co too low in energy beside many of their compounds, so one that has been made can seem unstable, most of all where that element is among its competing phases. In our tests, the formation energies of CoSb, Co₂P, Zr₂Co, HfCo₂, FeGe, FeSi and Cr₃Si lay about 0.1 to 0.2 eV per atom above measured ones, but those of Pt's alloys with Cr or Fe (CrPt₃, FePt, FePt₃ and Fe₃Pt) lay about as far below. A frozen 4f shell overstates the lanthanides' contraction."], "caution": "Some of these results are doubtful; see the notes after them.", "structure": {"origin_choice": 2, "cell": {"a": 8.584, "c": 15.049}, "sites": [["Er", "4d", 0.25, 0.25, 0.1639], ["Fe", "8f", 0.0052, 0.9948, 0.25], ["Fe", "8g", 0.25, 0.0282, 0.4999], ["Al", "4c", 0.75, 0.25, 0.5242], ["Al", "8g", 0.25, 0.068, 0.3394], ["Al", "8g", 0.25, 0.5935, 0.6475], ["Al", "16h", 0.0044, 0.5473, 0.4191], ["Si", "8g", 0.25, 0.0111, 0.8115], ["Si", "8g", 0.25, 0.1127, 0.9704], ["Si", "8g", 0.25, 0.5924, 0.1942]], "relaxed_in": "r²SCAN", "before_relaxation": {"source": "a measured one from the Crystallography Open Database", "space_group": "P4_2/nmc", "origin_choice": 2, "cell": {"a": 8.688, "c": 15.115}, "sites": [["Er", "4d", 0.25, 0.25, 0.1641], ["Fe", "8f", 0.001, 0.999, 0.25], ["Fe", "8g", 0.25, 0.0239, 0.4999], ["Al", "4c", 0.75, 0.25, 0.5199], ["Al", "8g", 0.25, 0.0658, 0.3385], ["Al", "8g", 0.25, 0.595, 0.6495], ["Al", "16h", 0.0023, 0.5462, 0.4188], ["Si", "8g", 0.25, 0.0121, 0.8123], ["Si", "8g", 0.25, 0.1122, 0.9717], ["Si", "8g", 0.25, 0.5937, 0.1924]]}}, "values": {"formation_energy_eV_per_atom": -0.293, "energy_above_hull_meV_per_atom": 0, "band_gap_eV": 0.0, "states_at_fermi_level_per_eV_per_atom": 0.05, "unenhanced_sommerfeld_coefficient_mJ_per_K2_per_mol_of_atoms": 0.12, "density_g_per_cm3": 4.8, "volume_Å3_per_atom": 13.86, "magnetic_order_without_4f_moments": "none", "dimensions_of_bonding": 3, "is_polar": false, "nearest_neighbours_Å": {"Fe–Si": 2.28, "Fe–Al": 2.42, "Er–Al": 2.96}, "neighbours": {"Er": "8 Al (2 at 2.96, 4 at 3.06 and 2 at 3.07 Å), 6 Si (2 at 2.97, 2 at 3.02 and 2 at 3.14 Å) and 6 Fe (2 at 3.12 and 4 at 3.30 Å)", "Fe1": "4 Si at 2.38 Å, 6 Al (4 at 2.57 and 2 at 2.81 Å) and 2 Er at 3.30 Å", "Fe2": "2 Si at 2.28 Å, 7 Al at 2.42 to 2.52 Å and 1 Er at 3.12 Å", "Al1": "2 Fe at 2.42 Å (163° apart), 6 Al (4 at 2.86 and 2 at 2.91 Å) and 2 Si at 2.89 Å", "Al2": "3 Fe (1 at 2.44 and 2 at 2.57 Å), 7 Si at 2.58 to 3.09 Å, 3 Al (2 at 2.62 and 1 at 3.12 Å) and 1 Er at 3.07 Å", "Al3": "3 Fe (1 at 2.45 and 2 at 2.81 Å), 3 Si (1 at 2.63 and 2 at 2.68 Å), 4 Al (3 at 2.69 and 1 at 2.91 Å) and 1 Er at 2.96 Å", "Al4": "3 Fe (1 at 2.51, 1 at 2.52 and 1 at 2.57 Å), 4 Si at 2.55 to 3.02 Å, 4 Al at 2.57 to 2.86 Å and 1 Er at 3.06 Å", "Si1": "2 Fe at 2.38 Å, 1 Si at 2.55 Å, 7 Al (5 at 2.61 to 2.68 and 2 at 3.02 Å) and 1 Er at 3.02 Å", "Si2": "2 Fe at 2.28 Å, 2 Si at 2.36 and 2.55 Å, 6 Al (2 at 2.61, 2 at 2.78 and 2 at 2.82 Å) and 1 Er at 3.14 Å", "Si3": "2 Fe at 2.38 Å, 3 Si (2 at 2.55 and 1 at 2.71 Å), 6 Al (3 at 2.55 to 2.58 and 3 at 2.89 to 3.09 Å) and 1 Er at 2.97 Å [distorted icosahedron]"}, "shortest_distances_of_other_pairs_Å": {"Fe–Fe": 3.81}, "lowest_mixture_of_other_formulas": [{"formula": "Fe3Al9Si", "space_group": "P6_3/mmc", "share_of_atoms": 0.578, "formation_energy_eV_per_atom": -0.227, "structure_is_by_analogy": true}, {"formula": "FeSi2", "space_group": "Cmce", "share_of_atoms": 0.2, "formation_energy_eV_per_atom": -0.284, "structure_is_from": "the Materials Project"}, {"formula": "ErAlSi", "space_group": "Cmcm", "share_of_atoms": 0.15, "formation_energy_eV_per_atom": -0.669, "structure_is_from": "the Materials Project"}, {"formula": "Si", "share_of_atoms": 0.072}], "energy_above_that_mixture_meV_per_atom": -5}, "measured": ["Measured at 298 K: a = 8.688 Å and c = 15.115 Å (Sieve et al., Chemistry of Materials, 2008; COD 4001256). The relaxed volume is 2.8% smaller. In the measured cell, the relaxed fractional coordinates put every atom within 0.07 Å of its measured place.", "Measured: volume 14.26 Å³/atom (298 K, diffraction)."], "notes_on_the_results": {"notes": ["The states at the Fermi level are averaged over about 0.1 eV. Its bands overlap so little that this average may be what gives it most of them, so they and the Sommerfeld coefficient are only rough.", "The formation energy is relative to hcp Er (taken without spin, though weak 5d moments would lower that metal by about 20 meV per atom in r²SCAN with 4f frozen), ferromagnetic bcc Fe, fcc Al and diamond Si.", "The relaxed crystal is itself among the listed phases, one from the Materials Project, and the Materials Project or the COD lists a sample in its space group.", "No lower state came from starting with parallel or opposed spins.", "It has no gap, as the valence and conduction bands overlap, by at least 0.07 eV.", "Its bands, in r²SCAN, touch or overlap only slightly, and that functional can close a real gap."]}, "run_times": {"relaxation_and_ground_state": ["The learned potential PET-OMat, first guess at the structure, which DFT may not use (80 atoms): 13 s on 4 vCPUs (AMD EPYC).", "Our DFT code, r²SCAN single point, 9 runs (80 atoms): from 13 s (36 k-points, light settings) to 4.2 min (36 k-points, spin-polarised, light settings) on 16 vCPUs, summing to 14 min.", "Our DFT code, r²SCAN relaxation, 3 runs (80 atoms, 36 k-points): from 21 s (6 steps) to 11 min (spin-polarised, 9 steps) on 16 vCPUs, summing to 15 min.", "Our DFT code, r²SCAN single point (80 atoms, 36 k-points, spin-polarised, light settings): 11 min on 16 vCPUs (AMD EPYC).", "Our DFT code, r²SCAN single point with band energies, 3 runs (80 atoms, 75 k-points): from 33 s (bands at 14 k-points) to 1.9 min (bands at 43 k-points) on 16 vCPUs, summing to 3.4 min.", "Together these used 12 vCPU-hours."]}}